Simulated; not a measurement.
{"formula": "Nb11Ru", "space_group": "Immm", "property": "Mössbauer parameters", "of": {"nucleus": "99Ru"}, "method": {"name": "r²SCAN", "program": "dft", "known_error": "In our tests its isomer shifts missed 11 measured ones by 0.06 mm/s on average, of a range of 1.9."}, "notes": ["The parameters are for atoms at rest. Velocities are for the γ ray of 89.4 keV. The coupling is eQVzz, for the excited level's tabulated quadrupole moment Q of +231 mb (Stone, IAEA, INDC(NDS)-0833, 2021).", "The isomer shift is against Ru metal, from the density at the nucleus by a straight line that is fitted to the measured shifts of 11 sites. Four of those are complex ions, which we calculated in salts of our own choice. We haven't compared this nucleus's calculated couplings with measured ones."], "caution": "Some of these results are doubtful; see the notes after them.", "structure": {"cell": {"a": 4.67, "b": 6.567, "c": 13.733}, "sites": [["Nb", "2a", 0, 0, 0], ["Nb", "4h", 0, 0.2441, 0.5], ["Nb", "4i", 0, 0, 0.3333], ["Nb", "4j", 0.5, 0, 0.165], ["Nb", "8l", 0, 0.2535, 0.1636], ["Ru", "2d", 0.5, 0, 0.5]], "relaxed_in": "r²SCAN", "starting_structure": "a guess, made by putting other elements into another crystal's structure, and relaxing or resizing it with learned potentials"}, "values": {"sites": {"Ru": {"isomer_shift_mm_per_s": 0.05, "quadrupole_coupling_mm_per_s": 0.09, "Vzz_1e21_V_per_m2": 1.18, "asymmetry": 0.15, "Vzz_axis": "along c"}}}, "ground_state": {"method": "r²SCAN", "program": "dft", "energy_above_hull_meV_per_atom": 6, "magnetic_order": "none"}, "notes_on_the_results": {"notes": ["At Ru, a coarser mesh of k-points changes the quadrupole coupling by 0.02 mm/s.", "By Löwdin's projections, Ru's d orbitals hold 7.25 electrons, and dxy + dx²−y² − (dxz + dyz)/2 − dz² is −0.01, with z along the axis of Vzz. These counts move charge from anions to cations, so they compare only between sites with like neighbours, and to about 0.03 electron. A positive imbalance makes Vzz more positive, but uneven p orbitals, which aren't counted, often outweigh it."]}, "run_times": {"this_property": ["r²SCAN single point with electric field gradients, 2 runs (12 atoms): 8 s (432 k-points) and 15 s (960 k-points) on 16 vCPUs (AMD EPYC).", "r²SCAN single point (12 atoms, 432 k-points): 14 s on 16 vCPUs (AMD EPYC).", "Together these used 9.9 vCPU-minutes."]}}